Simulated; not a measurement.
{"formula": "La5V2O12", "space_group": "C2", "property": "lattice thermal conductivity", "of": {"temperature_K": 300}, "method": {"name": "the phonons' Boltzmann equation with three-phonon, four-phonon and isotope scattering but none by spins, and wave-like tunnelling between branches, on forces from r²SCAN+U", "program": "The DFT code, phono3py 4.13 and FourPhonon 1.3, with our own scripts for the force constants", "known_error": "In our test of r²SCAN near 300 K on 7 crystals with such strongly damped phonons, it was typically a factor of 1.4 from the measured value, and mostly too low. None of those was a metal or a magnet, or held hydrogen."}, "notes": ["The crystal is taken as perfectly ordered, and any mixing of its elements on one kind of site, as in a solid solution, would usually lower the conductivity, and greatly if their masses differ widely.", "The conductivity is a mean over directions, for the perfect lattice as it is at 0 K, whether or not that survives to this temperature.", "The force constants were fitted to the forces in 142 randomly displaced supercells, with Born charges found by perturbation theory with PBEsol+U, on the crystal as relaxed in that, with a U of 2.4 eV on V.", "The forces are those of the ferromagnetic state that was calculated, at 0 K. Heat that the spins carry is left out, and so is their scattering of phonons. That scattering would lower the lattice's part, above all where the spins are disordered. In our test at 300 K, MnF₂, MnO and MnTe, and NiO and Fe₂O₃ with a U, came out at 0.7 to 1.4 times their measured conductivities, but Cr₂O₃ at 3.4 times.", "The strongest bonds set the cubic forces' share, which says little of a loosely held atom.", "The carriers' medians are weighted by the heat that each mode carries, and that of the free path needn't be the product of the other two. These medians follow whichever modes still carry the heat, so more scattering can raise them.", "Branches are counted from the lowest at each wavevector.", "The phonons' mesh has 378 wavevectors, and a listed mode's share of the heat is that of all its equivalent wavevectors together. The modes nearest Γ also stand for the longer waves that the mesh misses, so their shares, and those of the lowest frequencies, depend on the mesh. The four-phonon rates are sampled at random, so the lifetime and share of a mode that is scattered mostly that way can be far off.", "Tunnelling between branches is in the conductivity, and is left out of the shares of the heat and of the medians.", "The grains' walls are taken to scatter every phonon. The values by axis within one grain have the bulk crystal's tunnelling.", "An element's sites are numbered in the order in which the structure lists them.", "The heat capacity and the diffusivity too are the vibrations' alone.", "Wavevectors q are in the reciprocal axes of the conventional cell.", "The remaining notes are on the crystal's structure and ground state.", "r²SCAN+U can choose the wrong magnetic order, or give one to a crystal that really has none.", "A U can give moments to a compound with one d electron that really has none, as it does the metal SrVO₃, and VO₂, whose ions really pair.", "With a U, an order of the d orbitals can distort a crystal far more than it really does."], "caution": "Some of these results are doubtful; see the notes after them.", "structure": {"cell": {"a": 12.691, "b": 6.089, "c": 7.765, "beta": 107.44}, "sites": [["La", "2a", 0, 0, 0], ["La", "4c", 0.1879, 0.4975, 0.8554], ["La", "4c", 0.1917, 0.4996, 0.3353], ["V", "2b", 0, 0.2006, 0.5], ["V", "2b", 0, 0.7275, 0.5], ["O", "4c", 0.0015, 0.0182, 0.672], ["O", "4c", 0.0013, 0.5022, 0.3333], ["O", "4c", 0.1501, 0.2599, 0.5727], ["O", "4c", 0.1507, 0.7477, 0.5731], ["O", "4c", 0.1552, 0.7503, 0.0808], ["O", "4c", 0.1556, 0.2483, 0.0815]], "relaxed_in": "r²SCAN+U (U = 1 eV on V)", "starting_structure": "a calculated one from the Alexandria database"}, "values": {"conductivity_W_per_m_K": 2.3, "conductivity_by_axis_W_per_m_K": {"a": 2.6, "b": 2.3, "c": 1.9}, "principal_conductivities_W_per_m_K": [1.9, 2.3, 2.7], "isotopically_pure_conductivity_W_per_m_K": 2.3, "conductivity_in_100_nm_grains_W_per_m_K": 1.9, "conductivity_by_axis_within_one_100_nm_grain_W_per_m_K": {"a": 2.1, "b": 1.9, "c": 1.6}, "frequency_below_which_heat_is_carried_in_100_nm_grains_cm-1": {"50%": 64, "90%": 307}, "percent_of_heat_by_the_lowest_three_branches_in_100_nm_grains": 57, "lattice_thermal_diffusivity_mm2_per_s": 1.0, "isochoric_heat_capacity_MJ_per_m3_K": 2.23, "heat_carriers": {"median_free_path_nm": 18, "median_speed_km_per_s": 2.8, "median_lifetime_ps": 6.2, "percent_of_heat_capacity_that_carries_half_the_heat": 0.7}, "frequency_below_which_heat_is_carried_cm-1": {"50%": 60, "90%": 212}, "percent_of_heat_by_frequency_cm-1": {"0 to 50": 42, "50 to 100": 36, "100 to 150": 8, "150 to 200": 4, "200 to 250": 1, "250 to 300": 1, "300 to 350": 2, "350 to 400": 1, "400 to 450": 1, "over 450": 4}, "percent_of_heat_by_branch": {"1": 22, "2": 35, "3": 5, "4": 14, "5": 2, "6": 3, "7 to 57": 20}, "modes_that_carry_the_most_heat": [{"branch": 4, "at": "q = (1/3, 0, 0)", "equivalent_wavevectors": 2, "frequency_cm-1": 61, "speed_km_per_s": 6.2, "lifetime_ps": 17, "percent_of_heat": 6.3}, {"branch": 2, "at": "q = (0, 0, 1/7)", "equivalent_wavevectors": 2, "frequency_cm-1": 20, "speed_km_per_s": 3.1, "lifetime_ps": 52, "percent_of_heat": 3.4}, {"branch": 2, "at": "q = (0, 1/9, 0)", "equivalent_wavevectors": 2, "frequency_cm-1": 20, "speed_km_per_s": 3.1, "lifetime_ps": 53, "percent_of_heat": 3.1}, {"branch": 1, "at": "q = (0, 1/9, 1/7)", "equivalent_wavevectors": 4, "frequency_cm-1": 26, "speed_km_per_s": 3.1, "lifetime_ps": 25, "percent_of_heat": 2.8}, {"branch": 2, "at": "q = (1/3, 1/9, −1/7)", "equivalent_wavevectors": 4, "frequency_cm-1": 36, "speed_km_per_s": 3.1, "lifetime_ps": 19, "percent_of_heat": 2.6}, {"branch": 1, "at": "q = (0, 1/9, 0)", "equivalent_wavevectors": 2, "frequency_cm-1": 14, "speed_km_per_s": 2.6, "lifetime_ps": 48, "percent_of_heat": 2.1}, {"branch": 2, "at": "q = (1/3, 0, 0)", "equivalent_wavevectors": 2, "frequency_cm-1": 28, "speed_km_per_s": 3.1, "lifetime_ps": 20, "percent_of_heat": 1.9}, {"branch": 2, "at": "q = (1/3, 1/9, 0)", "equivalent_wavevectors": 4, "frequency_cm-1": 35, "speed_km_per_s": 3.0, "lifetime_ps": 13, "percent_of_heat": 1.8}], "heat_capacity_weighted_anharmonic_linewidth_percent_of_frequency": 4.6, "cubic_forces_at_classical_thermal_displacements_percent_of_harmonic": 15, "four_phonon_percent_of_heat_carrying_phonons_scattering": 18, "tunnelling_percent_of_conductivity": 22}, "ground_state": {"method": "r²SCAN+U", "program": "dft", "energy_above_hull_meV_per_atom": 26, "magnetic_order": "ferromagnetic", "kind_of_order_is_decided_in_this_method": false}, "notes_on_the_results": {"notes": ["The direction of the lowest principal value lies 6° from c.", "The conductivity would be 30% higher without four-phonon scattering, and unchanged in the relaxation-time approximation.", "Our own correction for the longest sound waves, which phono3py's mesh samples poorly, gives 12% of the conductivity.", "Tunnelling isn't calculated again for the mean values without four-phonon scattering, with one isotope of each element and in grains, but is held at 0.51 W/(m K).", "By the fitted force constants, the lowest optical mode at Γ is 46 cm⁻¹, moving the atoms mostly along c, with 51% of its kinetic energy on La (44% on La1), 26% on O (23% on O2) and 23% on V (14% on V1); and the lowest mode of the waves that double the cell, at the zone-boundary point q = (1, 0, 0), is 36 cm⁻¹, moving the atoms mostly along c, with 54% of its kinetic energy on La (52% on La1), 24% on V (19% on V1) and 22% on O (17% on O2). Under 40 cm⁻¹ the fit can be off by tens of cm⁻¹, and can hide a weak instability. But a separate calculation by frozen waves gave 34 cm⁻¹ for the lowest optical mode at Γ. So at least one of the two calculations is off there, and the conductivity may be too.", "At 300 K its phonons are strongly damped. Heat then also shifts their frequencies, which is left out, and can change the value by a third or more.", "A separate calculation of its harmonic spectrum, by frozen waves, found no imaginary mode at its own wavevectors.", "The remaining notes are on the crystal's structure and ground state.", "The crystal's relaxation began in space group C2/m with 19 atoms in the primitive cell, and didn't keep that symmetry.", "The magnetic order is undecided, since the lowest states are too close to rank with confidence.", "The gap depends on the order: in r²SCAN+U and on the same k-points, another state, with opposed spins and no net moment, has a gap that is 0.05 eV wider."]}, "run_times": {"this_property": ["Drawing of randomly displaced supercells: 4 s on 4 vCPUs (Intel Xeon).", "r²SCAN+U single point, 15 runs (spin-polarised): from 4 s (57 atoms, 2×2×2 k-mesh) to 6 s (95 atoms, 12 k-points) on one H100 GPU, summing to 75 s.", "r²SCAN+U single point, 52 runs (spin-polarised): from 21 s (57 atoms, 6 k-points) to 4.0 min (95 atoms, 12 k-points) on 16 vCPUs, summing to 57 min.", "r²SCAN+U single point, 79 runs (spin-polarised): from 56 s (57 atoms, 6 k-points) to 18 min (95 atoms, 6 k-points) on 4 vCPUs, summing to 4.6 h.", "PBEsol+U single point, 3 runs (19 atoms, spin-polarised): from 16 s (36 k-points) to 36 s (3×3×3 k-mesh, light settings) on 4 vCPUs, summing to 87 s.", "PBEsol+U single point, 2 runs (19 atoms, spin-polarised): 8 s (36 k-points) and 17 s (144 k-points) on 16 vCPUs (AMD EPYC).", "PBEsol+U search for the lowest filling of the orbitals, 2 runs (19 atoms, 15 k-points, spin-polarised, light settings): 9 to 53 s each on 4 vCPUs.", "PBEsol+U relaxation (19 atoms, 36 k-points, spin-polarised, 7 steps): 22 s on 16 vCPUs (Intel Xeon).", "PBEsol+U single point with band energies (19 atoms, 144 k-points, bands at 110 k-points, spin-polarised): 35 s on 16 vCPUs (AMD EPYC).", "PBEsol+U single point with band energies, 2 runs (19 atoms, 144 k-points, spin-polarised): 66 s (bands at 39 k-points) and 1.9 min (bands at 41 k-points) on 4 vCPUs.", "PBEsol+U DFPT permittivity and Born charges with their ground state (19 atoms, 72 k-points, 288-point k-mesh for the field's response in a reduced basis, spin-polarised): 4.4 min on 16 vCPUs (AMD EPYC).", "phono3py and FourPhonon, phonon Boltzmann transport with three-phonon scattering and randomly sampled four-phonon processes, after a fit of force constants to given forces (19 atoms, 378 three-phonon q-points): 13 min on 16 vCPUs (AMD EPYC).", "Together these used 39 vCPU-hours and 75 s of an H100."]}}